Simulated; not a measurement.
{"formula": "RbLiSrCl4", "space_group": "P2_1/m", "property": "Bader charges", "method": {"name": "r²SCAN+rVV10, with Bader's analysis of the density", "program": "our DFT code", "known_error": "In our tests on over 100 crystals, our DFT code's and VASP's mean charges of an element differed by 0.01 e in the median, and by about 0.3 e at most, in perchlorates, where our DFT code's match a calculation with all the electrons."}, "notes": ["A Bader charge is not an oxidation state: in a salt it's usually smaller, and in an alloy it also counts how the atoms share the space.", "Our own script averages the atoms' charges, and gives any maximum of the density on a bond between two like atoms of a non-metal or metalloid to those atoms.", "The remaining notes are on the crystal's structure and ground state.", "The gap of a halide in r²SCAN+rVV10 is typically 25 to 35% too narrow, by our tests."], "values": {"mean_charges_e": {"Rb": 0.88, "Li": 0.89, "Sr": 1.63, "Cl": -0.85}, "mean_basin_volumes_Å3": {"Rb": 28.6, "Li": 3.3, "Sr": 18.8, "Cl": 34.6}}, "structure": {"cell": {"a": 6.722, "b": 6.769, "c": 8.836, "beta": 109.27}, "sites": [["Rb", "2e", 0.2391, 0.25, 0.4376], ["Li", "2e", 0.7203, 0.25, 0.8106], ["Sr", "2e", 0.271, 0.25, 0.9459], ["Cl", "2e", 0.9184, 0.25, 0.646], ["Cl", "2e", 0.9277, 0.25, 0.0756], ["Cl", "4f", 0.4855, -0.0046, 0.7784]], "relaxed_in": "r²SCAN+rVV10", "starting_structure": "a calculated one from the Alexandria database"}, "ground_state": {"method": "r²SCAN+rVV10", "program": "our DFT code", "energy_above_hull_meV_per_atom": 38, "magnetic_order": "none"}, "run_times": {"this_property": ["Our DFT code, r²SCAN+rVV10 single point with Bader charges (14 atoms, 96 k-points): 11 s on 16 vCPUs (Intel Xeon)."]}}